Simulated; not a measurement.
{"formula": "TaMoZn4", "space_group": "F-43m", "property": "Bader charges", "method": {"name": "r²SCAN, with Bader's analysis of the density", "program": "our DFT code", "known_error": "In our tests on over 100 crystals, our DFT code's and VASP's mean charges of an element differed by 0.01 e in the median, and by about 0.3 e at most, in perchlorates, where our DFT code's match a calculation with all the electrons."}, "notes": ["A Bader charge is not an oxidation state: in a salt it's usually smaller, and in an alloy it also counts how the atoms share the space.", "Our own script averages the atoms' charges, and gives any maximum of the density on a bond between two like atoms of a non-metal or metalloid to those atoms.", "Electrons between the atoms, as in an electride, count as an atom's unless the density has a maximum there.", "The values leave out spin–orbit coupling."], "values": {"mean_charges_e": {"Ta": 0.88, "Mo": 0.06, "Zn": -0.23}, "mean_basin_volumes_Å3": {"Ta": 16.1, "Mo": 17.6, "Zn": 12.7}}, "structure": {"cell": {"a": 6.963}, "sites": [["Ta", "4a", 0, 0, 0], ["Mo", "4c", 0.25, 0.25, 0.25], ["Zn", "16e", 0.6246, 0.6246, 0.6246]], "relaxed_in": "r²SCAN", "starting_structure": "a calculated one from the Alexandria database"}, "ground_state": {"method": "r²SCAN", "program": "our DFT code", "energy_above_hull_meV_per_atom": 0, "magnetic_order": "none"}, "run_times": {"this_property": ["Our DFT code, r²SCAN single point with Bader charges (6 atoms, 1,024 k-points): 15 s on 4 vCPUs (AMD EPYC)."]}}